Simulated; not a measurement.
{"formula": "Pb2Cu(OH)4Cl2", "space_group": "P4mm", "property": "piezoelectric response", "method": {"name": "r²SCAN+rVV10, from the Berry phases and stresses of strained cells, the Born charges and the vibrations at Γ, at 0 K, with those charges from Berry phases, and with the electronic permittivity in HSE06, in its magnetic order", "program": "dft", "known_error": "In our tests of r²SCAN on three crystals like wurtzite, d₃₃ was 2 to 20% from the measured one, and a soft crystal's coefficients, or those whose electrons' and atoms' parts largely cancel, can be much further off; none of those tests was on a magnet."}, "notes": ["Perturbation theory here doesn't take r²SCAN with spin, so the electronic permittivity, on which k² and g rest in part, is HSE06's. In our tests HSE06's electronic permittivity was 5% below the measured one in MnO, and 7 to 25% below PBEsol+U's in four oxides. The H nuclei's zero-point motion is left out, and can change the response greatly where a hydrogen bond is short or a group of atoms turns easily.", "The coefficients are the independent ones of one domain, in Voigt's notation, with x along a and y in the plane of a and b. e is for a held strain, and d for a free crystal. Both change sign in the inverted crystal.", "The values leave out spin–orbit coupling.", "The remaining notes are on the crystal's structure and ground state.", "r²SCAN binds monovalent Cu in oxides too weakly against divalent Cu and the metal, by about 0.1 eV for each Cu atom in our test against measurement. So it makes Cu₂O unstable against CuO and Cu, though the real one is stable. r²SCAN binds monovalent Cu in halides too weakly against divalent Cu and the metal, by 0.3 to 0.5 eV for each Cu atom in our tests against measurement. So it makes the real CuCl, CuBr and CuI unstable, and halides with less Cu too stable.", "Without a U, the gap in r²SCAN+rVV10 of a compound with moments on an open d shell can be several times too narrow.", "r²SCAN+rVV10 can choose the wrong magnetic order, or give one to a crystal that really has none."], "caution": "Some of these results are doubtful; see the notes after them.", "structure": {"cell": {"a": 5.838, "c": 5.455}, "sites": [["Pb", "2c", 0.5, 0, 0], ["Cu", "1a", 0, 0, 0.3008], ["O", "4d", 0.235, 0.235, 0.2415], ["H", "4d", 0.3, 0.3, 0.3902], ["Cl", "1a", 0, 0, 0.7623], ["Cl", "1b", 0.5, 0.5, 0.6938]], "relaxed_in": "r²SCAN+rVV10", "starting_structure": "a measured one from the Crystallography Open Database"}, "values": {"largest_longitudinal_e_C_per_m2": 0.06, "largest_longitudinal_d_pC_per_N": 1.0, "largest_shear_d_pC_per_N": 1.8, "size_of_hydrostatic_d_pC_per_N": 1.5, "largest_longitudinal_g_mV_m_per_N": 10.7, "largest_thickness_coupling_k2_percent": 0.1, "largest_shear_thickness_coupling_k2_percent": 0.0, "largest_clamped_film_e31f_C_per_m2": 0.05, "largest_harvesting_figure_GPa": 0.03, "e_C_per_m2": {"e15": 0.02, "e31": 0.07, "e33": 0.05}, "d_pC_per_N": {"d15": 1.8, "d31": 0.5, "d33": 0.6}, "elastic_constants_GPa": {"C11": 93.5, "C12": 26.5, "C13": 22.2, "C33": 53.8, "C44": 11.2, "C66": 18.1}}, "ground_state": {"method": "r²SCAN+rVV10", "program": "dft", "energy_above_hull_meV_per_atom": 5, "magnetic_order": "antiferromagnetic"}, "notes_on_the_results": {"notes": ["The longitudinal e is largest in size along any direction 36° from c, at +0.06 C/m². Of that, −0.34 comes from the electrons with the atoms held, and +0.40 from the atoms' shifts, to which the vibration at 119 cm⁻¹ (75% Cl and 19% Pb, by kinetic energy) gives +0.29.", "A plate's most nearly longitudinal thickness vibration has a coupling k² of up to 0.1%, with the plate's normal along c. Along it, the static permittivity with the cell held is 7.3, and the stiffness against stretching is 54 GPa. A shear thickness vibration's k² is under 0.1% in any cut.", "In a film that its substrate holds in the plane, the transverse coefficient e₃₁,f, which is the charge on its faces for a stretch in the plane, is up to 0.05 C/m² in size, with the film's normal along c. The harvesting figure e₃₁,f²/ε is under 0.1 GPa.", "In size, the largest longitudinal d is 1.0 pC/N, along any direction 47° from c. The largest voltage coefficient g of a plate with electrodes on its faces, which is d over the free crystal's permittivity, both along its normal, is 10.7 mV m/N, along any direction 29° from c. The largest shear coefficient of any cut is 1.8 pC/N in size, with the field along any direction normal to c, and the shear in a plane that contains the field. The hydrostatic coefficient, which is the polarisation that an equal pressure on all sides gives, is 1.5 pC/N in size. For a field along the polar axis, in whichever sense gives the larger result, the least of the three principal strain coefficients is 0.5 pC/N. That is no further from zero than its error of 0.8 pC/N, so its sign isn't settled.", "No total e here reaches 0.1 C/m², and two programs' values can differ by 0.02 C/m², so e and the figures that follow from it are rough.", "For comparison, the crystal was relaxed again and calculated wholly in PBEsol, with a U of 7 eV on Cu, without dispersion forces. Its volume there is 0.1% larger. Its gap on the k-mesh is then 1.92 eV. That gives a largest longitudinal e of 0.28 C/m² and d of 8.7 pC/N. That relaxation, and any run in PBEsol with phonons or Berry phases, count in this record's times, but not in its values."]}, "run_times": {"this_property": ["r²SCAN+rVV10 finite-difference Γ-point phonons with their ground state (26 atoms, 75 k-points, spin-polarised): 5.5 min on 16 vCPUs (AMD EPYC).", "r²SCAN+rVV10 single point with Berry-phase polarisation, 26 runs (26 atoms, spin-polarised): from 12 s to 33 s (both of those: 4×4×4 k-mesh) on 16 vCPUs (AMD EPYC), summing to 9.3 min.", "HSE06 single point (26 atoms, 16 k-points, spin-polarised): 38 s on 16 vCPUs (AMD EPYC).", "HSE06 DFPT permittivity and Born charges with their ground state (26 atoms, 16 k-points, further k-points of its own for the field's response, spin-polarised): 4.3 min on 32 vCPUs (AMD EPYC).", "PBEsol+U single point, 2 runs (26 atoms, 3×3×3 k-mesh, spin-polarised): 12 to 14 s each on 4 vCPUs (AMD EPYC).", "PBEsol+U search for the lowest filling of the orbitals (26 atoms, 2×2×2 k-mesh, spin-polarised, light settings): 12 s on 4 vCPUs (AMD EPYC).", "PBEsol+U relaxation, 2 runs (26 atoms, spin-polarised): 14 s (5×5×5 k-mesh, 2 steps) and 17 s (3×3×3 k-mesh, 8 steps) on 16 vCPUs (AMD EPYC).", "PBEsol+U single point with band energies, 2 runs (26 atoms, 5×5×5 k-mesh, spin-polarised): 15 s (bands at 8 k-points) and 19 s (bands at 31 k-points) on 16 vCPUs (AMD EPYC).", "PBEsol+U DFPT Γ-point phonons, permittivity and Born charges with their ground state (26 atoms, 75 k-points, further k-points of its own for the field's response, spin-polarised): 2.4 min on 16 vCPUs (AMD EPYC).", "PBEsol+U single point with Berry-phase polarisation (26 atoms, 5×5×5 k-mesh, spin-polarised): 30 s on 4 vCPUs (AMD EPYC).", "PBEsol+U single point with Berry-phase polarisation, 4 runs (26 atoms, 5×5×5 k-mesh, spin-polarised): 16 to 25 s each on 16 vCPUs (AMD EPYC), summing to 80 s.", "Together these used 7.8 vCPU-hours."]}}